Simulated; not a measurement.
{"formula": "Mg2TaNi3Bi3", "space_group": "Cc", "property": "band gap", "method": {"name": "HSE06, without phonons or spin–orbit coupling, but for the values that name the coupling", "program": "dft", "known_error": "In our tests on eight compounds of Cr, Fe, Co or Ni without moments, HSE06's gap was always wider than the measured one, by 0.5 to 2.3 eV, about as much as it lay above plain r²SCAN's."}, "notes": ["HSE06's band edges were sought on its k-mesh, at points where the ground state's bands lie at or near their edges, and where its own levels pointed to a narrower gap. So a place that symmetry doesn't fix is usually taken from those bands, and is only rough.", "The change that spin–orbit coupling makes to the gap is from HSE06 made self-consistent with it.", "Coordinates of k are in the reciprocal axes of the conventional cell."], "caution": "The crystal's structure or ground state is in some doubt; see the notes after the results.", "values": {"band_gap_eV": 0.42, "gap_type": "indirect", "valence_top_at": "Γ", "conduction_bottom_at": "near k = (0.67, 0, −0.28)", "least_direct_gap_eV": 0.6, "least_direct_gap_at": "zone-boundary point k = (0, 1, 0)", "band_gap_with_spin_orbit_eV": 0.44, "least_direct_gap_with_spin_orbit_eV": 0.62}, "structure": {"cell": {"a": 7.55, "b": 13.057, "c": 7.527, "beta": 109.44}, "sites": [["Mg", "4a", 0, 0.0835, 0], ["Mg", "4a", 0.0088, 0.2519, 0.5007], ["Ta", "4a", 0.0096, 0.4179, 0.0068], ["Ni", "4a", 0.3593, 0.4164, 0.1212], ["Ni", "4a", 0.3896, 0.2378, 0.621], ["Ni", "4a", 0.3951, 0.0735, 0.142], ["Bi", "4a", 0.2473, 0.0837, 0.7575], ["Bi", "4a", 0.2588, 0.246, 0.2505], ["Bi", "4a", 0.2628, 0.4115, 0.7505]], "relaxed_in": "r²SCAN", "starting_structure": "a calculated one from the Open Quantum Materials Database"}, "ground_state": {"method": "r²SCAN", "program": "dft", "energy_above_hull_meV_per_atom": 95, "band_gap_eV": 0.3, "band_gap_with_spin_orbit_eV": 0.32, "magnetic_order": "none"}, "notes_on_the_results": {"notes": ["The coupling changes the ground state's gap by at most a third, and on average narrows its direct gaps by under a third of the least one, so the bands are taken not to be inverted by it.", "The remaining notes are on the crystal's structure and ground state.", "The ground state's band edges weren't searched for again with spin–orbit coupling, so its gap with that may be too wide."]}, "run_times": {"this_property": ["HSE06 single point with band energies, 8 runs (18 atoms): from 75 s (18 k-points, bands at 8 k-points) to 6.2 min (18 k-points, bands at 17 k-points) on 16 vCPUs (Intel Xeon), summing to 20 min.", "HSE06+SOC single point with band energies, 2 runs (18 atoms, 3×3×3 k-mesh): 3.4 min (bands at 2 k-points) and 8.4 min (bands at 5 k-points) on 32 vCPUs.", "Together these used 12 vCPU-hours."]}}